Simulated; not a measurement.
{"formula": "BaAg2SnSe3S", "space_group": "P1", "property": "electronic permittivity and Born charges", "method": {"name": "HSE06 perturbation theory, with the ions held, on the structure from r²SCAN+rVV10", "program": "dft", "known_error": "In our tests of HSE06 on 19 crystals without moments, the electronic permittivity was typically 2% from the measured one, and at worst 35% too low."}, "notes": ["The indices and the reflectance, at normal incidence, hold well below the gap and above the vibrations, and the polarisability is by Clausius and Mossotti's relation. A single permittivity is a mean over directions, and the single index and the reflectance follow from the mean electronic permittivity. The principal indices are listed lowest first, and the birefringence is their spread.", "Tensors have x along a and y in the plane of a and b, and a Born tensor is that of the atom at its site's listed position, with a row for each direction of the field. An element's sites are numbered in the structure's order.", "The structure's stability wasn't tested in HSE06.", "The values leave out spin–orbit coupling.", "The remaining notes are on the crystal's structure and ground state.", "r²SCAN+rVV10 puts Cu's and Ag's filled d levels too high, so such a compound's gap is typically 0.6 to 1.1 eV too narrow, and can close."], "caution": "Some of these results are doubtful; see the notes after them.", "structure": {"cell": {"a": 6.548, "b": 6.554, "c": 6.588, "alpha": 114.93, "beta": 111.56, "gamma": 101.66}, "sites": [["Ag", "1a", 0, 0, 0], ["Ag", "1a", 0.3433, 0.345, 0.9649], ["Ba", "1a", 0.679, 0.1716, 0.4743], ["Sn", "1a", 0.172, 0.6846, 0.4747], ["Se", "1a", 0.2008, 0.7072, 0.8784], ["Se", "1a", 0.5437, 0.6413, 0.4636], ["Se", "1a", 0.8009, 0.3023, 0.0711], ["S", "1a", 0.156, 0.0539, 0.4882]], "relaxed_in": "r²SCAN+rVV10", "starting_structure": "a calculated one from the Open Quantum Materials Database"}, "values": {"electronic_permittivity": 6.44, "refractive_index": 2.54, "principal_refractive_indices": [2.404, 2.553, 2.653], "birefringence": 0.249, "reflectance_below_the_gap": 0.189, "electronic_polarisability_Å3_per_formula_unit": 33.3, "electronic_permittivity_tensor": [[6.38, -0.46, -0.19], [-0.46, 6.13, 0.17], [-0.19, 0.17, 6.82]], "born_charges_e": [{"site": "Ag1", "mean": 1.04, "tensor": [[0.87, -0.35, 0.09], [-0.32, 0.83, -0.09], [-0.07, 0.1, 1.41]]}, {"site": "Ag2", "mean": 1.13, "tensor": [[1.15, -0.4, -0.11], [-0.38, 1.01, 0.09], [0.02, -0.05, 1.23]]}, {"site": "Ba", "mean": 2.83, "tensor": [[2.79, 0.16, 0.22], [0.14, 2.95, -0.18], [0.22, -0.15, 2.74]]}, {"site": "Sn", "mean": 2.99, "tensor": [[3.02, 0.16, -0.23], [0.16, 2.96, 0.21], [-0.29, 0.18, 3.0]]}, {"site": "Se1", "mean": -1.92, "tensor": [[-1.53, -0.11, 0.12], [-0.04, -1.81, -0.05], [0, 0.1, -2.42]]}, {"site": "Se2", "mean": -1.98, "tensor": [[-2.27, 0.23, -0.21], [0.25, -1.97, -0.12], [0.03, -0.18, -1.69]]}, {"site": "Se3", "mean": -1.92, "tensor": [[-1.87, -0.1, 0.02], [-0.18, -1.47, -0.09], [-0.1, -0.06, -2.4]]}, {"site": "S", "mean": -2.17, "tensor": [[-2.15, 0.41, 0.1], [0.37, -2.51, 0.22], [0.2, 0.06, -1.86]]}]}, "ground_state": {"method": "r²SCAN+rVV10", "program": "dft", "energy_above_hull_meV_per_atom": 4, "magnetic_order": "none"}, "notes_on_the_results": {"notes": ["Where the gap without exact exchange is narrow or closed, as it is here, HSE06's electronic permittivity can be far off."]}, "run_times": {"this_property": ["HSE06 single point (8 atoms, 48 k-points): 26 s on 16 vCPUs (AMD EPYC).", "HSE06 DFPT permittivity and Born charges with their ground state (8 atoms, 48 k-points, 4×4×4 k-mesh for the field's response in a reduced basis, 288-point k-mesh for the sum of the electric susceptibility, 2×2×2 k-mesh for the exact exchange in that response): 16 min on 32 vCPUs (AMD EPYC).", "Together these used 8.7 vCPU-hours."]}}